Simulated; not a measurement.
{"title": "Selective deposition: Mo(CO)₆ [hexacarbonylmolybdenum] on a layer of the inhibitor CF₃COOH [trifluoroacetic acid] on bare Mo(110)", "layer": {"each_molecule_binds_by": "CF₃COOH → C₂OF₃* + O* + ½ H₂", "molecules_in_the_full_cell": 6, "molecules_per_nm2": 3.9, "note": "The layer is taken as given here, whether or not it would form and last at a process's temperature."}, "notation": "A star marks what is bound to the surface, and an inhibitor's group is written as its formula in square brackets.", "series": [{"series": "Selective deposition: Mo(CO)₆ [hexacarbonylmolybdenum] on a layer of CF₃COOH [trifluoroacetic acid] on each surface", "what_changes": "the surface"}, {"series": "Selective deposition: each precursor on a layer of CF₃COOH [trifluoroacetic acid] on bare Mo(110)", "what_changes": "the precursor"}, {"series": "Selective deposition: Mo(CO)₆ [hexacarbonylmolybdenum] on a layer of each inhibitor on bare Mo(110)", "what_changes": "the inhibitor"}], "method": {"slab": "The slab was cut from the bulk crystal, with 4 atomic layers. The lowest 2 are held at the bulk's places. Its pattern was then repeated in a wider cell. Learned potentials proposed the layer's packing. For this record DFT relaxed all but the 44 held atoms of the slab's 130 (Mo₈₈C₁₂O₁₂F₁₈), in a periodic cell of 12.96 by 13.34 Å at 117° (1.54 nm²) that is 30 Å high. Those atoms and that height are the full layer's.", "dft": "Plane-wave PAW DFT, with a cutoff of 570 eV (around which the plane waves fade out), a 2×2 mesh of k-points shifted from Γ by 0.5 and 0.5 of a step, Gaussian smearing of 0.2 eV and a dipole correction. Each gas is one molecule in a box, at the same cutoff. Structures were converged on r²SCAN+rVV10's own forces, to 0.05 eV/Å, or at worst 0.1, unless a doubt says otherwise, by our optimiser, in which a learned potential only chooses the next point. Each energy is then a single point with a search for lower electronic states, magnetic ones included. The values in optB88-vdW and rev-vdW-DF2 are such single points on r²SCAN+rVV10's structures, and not those methods' own minima or saddles.", "search": "The structures were proposed by the potential PET-MAD (PET-MAD-S 1.6, learned from r²SCAN without spin), with D3(BJ) added. For binding, the whole precursor was dropped on the layer from up to 32 starts, and the lowest were briefly annealed with the layer. A reaction's own start counts as bound too, unless the potential's way in to it has a hump that would hinder it. A lower start behind such a hump is noted, or listed as a reaction if it binds by over 1.8 eV. Each search's energies count from the lowest, in DFT, of a few forms of the layer alone, among them any lower one that it had itself made. These reactions were searched, unless a note says otherwise: the sort that is fastest on the clean face and up to two others, at the roomiest places that the layer leaves, and the likeliest of a few sorts of attack on the inhibitor. For each, the precursor was lowered into the layer from up to 32 starts, held with its bonds half made, and annealed. The lowest structures were climbed to saddles, or scanned along those bonds. Where the top was low, the precursor was also drawn back out by stages, to look for a higher point on its way in. DFT then converged the best path's top and its products, but didn't follow the path between them. A saddle has a negative curvature in DFT along the reacting bonds, and may have soft unstable motions besides. Where none was reached, the top is a structure that springs held, without the springs' energy, which can lie above or below the true saddle. Where the way in has a top too, the values are for the one whose free energy at 500 K is estimated to be higher, and each rate takes whichever is higher by its own method and temperature. A second learned potential also annealed some of the best structures, and its structure is used where DFT found that clearly lower. A lower pose or path, or another reaction altogether, may exist.", "warnings": "The optimiser's points go through the program's interface for dynamics, which can warn of a trajectory's energy whenever the search jumps to an unrelated structure. A real change of electronic state at a given structure shows against its single point, and is then listed as a doubt.", "states": "All of these are r²SCAN+rVV10's, unless a key names another method. An atom's number is its place in the cell, and a bonded neighbour is any atom within about 1.3 times the sum of the covalent radii, which at a saddle can be a mere contact. Energies count from the surface before the step, with any arriving gas far away. The dipole is the whole cell's, and is positive where its positive end is on top. The room above a site is the mean distance to the inhibitors' nearest heavy atom from points 1.5, 3 and 4.5 Å above it, each counted up to 6 Å. Positions are those of the precursor and the atoms that hold it, with the vacuum along +z.", "rates": "Rates are by transition-state theory, from each named method's energies on r²SCAN+rVV10's structures, with a value for each temperature. The spread is the range of the methods' logarithms. rev-vdW-DF2 and optB88-vdW are close kin, so their agreement shows little. Gases are ideal, with their translation, rigid rotation, symmetry number and spin. Estimated vibrations come from a rule of ours, which turns a gas's rigid motions into soft vibrations and is fitted to calculated ones, so their prefactors are only typical ones. On 919 calculated states, most of them outside that fit, it misses the free energy's thermal part by 12% on average (about 13-fold in a rate at 280 °C), and by far more with bulky ligands, so it's shifted to match a like calculated state where there is one. For a bulky precursor that is bonded or reacting on an insulator's layer, that shift instead comes from fits of ours to how tightly its structure is held, made on about 4,000 calculated states. With each face left out in turn, they miss those states' thermal part by 5% on average (about threefold in a rate at 250 °C). They're less sure in the most crowded states, and at a top that is no saddle. On a conductor's layer the same fits are used, and are less sure, since they were made on insulators. They're corrected there by half of their mean miss on the clean face, for that precursor or else for others. Every site is taken to cover 0.2 nm², to match the calculated one, to ignore its neighbours and to trap each molecule that strikes it while it's empty. Desorption follows from that by detailed balance. “At once” marks a constant over kT/h, about 10¹³ s⁻¹, where this theory fails and no spread is given. A reaction's rate is how fast an unreacted site is converted for good, if that were its only reaction. A product can fall back until its by-product leaves, or until a further step uses it up, which is assumed to take a second. Only the time that a site spends unreacted is counted, so a rate can exceed that step's. The rate includes the wait for a molecule, so it can't exceed the collisions, and methods that all reach that limit may still differ on the barrier. Tunnelling, other conformers and a weakly bound molecule's free gliding are left out, so the spread isn't the whole error. These are single steps on an ideal face, and not rates of growth."}, "known_errors": ["This method's transition states missed our check against measurements: r²SCAN+rVV10 put 18 of 19, mostly of small molecules on silicon and metals, lower against the gas than experiments do, and was off by 0.38 eV on average (76% of their mean size, or 3.7 decades in a rate at 250 °C), and rev-vdW-DF2 by 0.30 eV (59%). A second check judged r²SCAN+rVV10's mean errors by pass marks that we fixed beforehand. Its measurements are mostly of small molecules, and its desorptions mostly of weakly bound ones, near 200 K. The 55 free-energy barriers to desorption from metals were 22% off, mostly too high, which passes, but is no better than guessing one value for all (rev-vdW-DF2 was 30% off, mostly too low, and misses). Without Au and Ag r²SCAN+rVV10's error is 32%, which would miss. The 31 on bare oxides and graphite were 18% off, which passes (rev-vdW-DF2 was 29% off, and misses). The 20 prefactors of desorption were 1.5 decades off, mostly too high, which only just passes, but is no better than guessing one value for all. The 16 free-energy barriers to a first reaction on metals were 26% off, mostly too low, which misses (rev-vdW-DF2 was 26% off, mostly too low, and misses). The 14 free-energy barriers to a layer's decomposition on metals were 51% off, mostly too high, which misses, and is no better than guessing one value for all (rev-vdW-DF2 was 50% off, and misses). The worst was four times too high, in a perfect layer that left its fragments no free site, and 3 more layers gave no value. The 10 chances that a precursor reacts at a collision were 4.2 decades off, too high in 8, which misses, and is no better than guessing one value for all (rev-vdW-DF2 was 4.0 decades off, too high in 8, and misses). About half of those references are our estimates from the dose that saturates a face, whereas the calculation is for its best site. The 12 chances that H₂ or CH₄ reacts at a collision with a metal were 1.6 decades off, too high in 12, which passes (rev-vdW-DF2 was 1.0 decades off, too high in 10, and passes). The 43 full layers' densities were 27% off, which misses. On metals the outcome was right for 42 of 43 molecules that react on heating, and 18 of 27 that leave whole, which misses. Another 5 of its slowest cases hadn't ended. No rate was checked for a precursor of Mo, Ru or Hf, on a native oxide, or for any precursor on a layer.", "The layer is one packing in a small periodic cell, on an ideal slab, and a missing molecule repeats in every cell. A real layer has a range of gaps, and boundaries and dirt, and can spread aside to make room. A co-reactant can also change it, as by hydrolysing a silane's remaining ligands. So these numbers don't say whether a real film grows. No barrier in a layer has been checked against a measurement.", "Forty cases on layers were searched again, from another seed and with twice the effort. In r²SCAN+rVV10, 76 bound states moved by 0.06 eV on average (5% of the binding), and three were lower by 0.2 to 0.9 eV. 126 reactions' tops moved by 0.15 eV (13% of their mean distance from the gas's level): 12 were lower by 0.2 to 1.3 eV, and 14 higher by 0.2 to 1.0. So the fastest rate at 250 °C moved over a hundredfold on 17 of 75 faces. Both searches share their potentials and their rules for sites, and can miss the same path.", "Outside the rates, energies are electronic ones, extrapolated to no smearing, with no zero-point, thermal or entropy terms and no spin–orbit coupling. They hold for this slab and coverage, and the slab's size wasn't varied for this case.", "These are calculated steps on ideal slabs, and no forecast of whether or where a film grows, even where the methods agree. A rule that we built on such steps called 22 of 50 published cases of selective deposition rightly (44%), where always saying “no selectivity” gets 25."], "on_the_full_layer": {"the_layer_alone": {"room_above_the_roomiest_site_Å": 2.4, "work_function_eV": 6.12, "dipole_e_Å": -1.11}, "binding": {"value": {"quantity": "adsorption energy of the whole precursor, which is negative where it binds", "eV": {"r²SCAN+rVV10": -0.65, "optB88-vdW": -0.75, "rev-vdW-DF2": -0.47}, "agreement": "The slab's 3 methods with dispersion agree on the sign, and span 0.28 eV, or 43% of r²SCAN+rVV10's value."}, "held_by": "no bond or hydrogen bond, going by distances", "shortest_distances_Å": {"its O to an inhibitor's F": 2.81}, "height_of_its_Mo_above_the_undisturbed_layer's_highest_heavy_atom_Å": 2.0, "bader_charge_of_the_bound_molecule_e": 0.01}, "reactions": [{"sort": "scission of its Mo–CO bond", "equation": "Mo(CO)₆ → Mo(CO)₅* + CO*"}, {"sort": "an attack at a lone pair of the inhibitor's O", "equation": "[O]* + Mo(CO)₆ → [O]Mo(CO)₅* + CO", "outcome": "DFT converged a saddle, which in the learned potential leads from the whole precursor to the products. On the way in between the inhibitors, the potential found no hump that lay above both its own top of the reaction and a level 1.1 eV under the gas.", "values": [{"quantity": "energy of the saddle, from the layer and the gas apart", "eV": {"r²SCAN+rVV10": 1.6, "optB88-vdW": 1.44, "rev-vdW-DF2": 1.81}, "agreement": "The slab's 3 methods with dispersion agree on the sign, and span 0.37 eV, or 23% of r²SCAN+rVV10's value."}, {"quantity": "barrier, from the bound precursor to the saddle", "eV": {"r²SCAN+rVV10": 2.25, "optB88-vdW": 2.19, "rev-vdW-DF2": 2.28}, "agreement": "The slab's 3 methods with dispersion span 0.09 eV, or 4% of r²SCAN+rVV10's value."}, {"quantity": "reaction energy with all the products on the surface, from the layer and the gas apart", "eV": {"r²SCAN+rVV10": 0.65, "optB88-vdW": 0.6, "rev-vdW-DF2": 1.02}, "agreement": "The slab's 3 methods with dispersion agree on the sign, and span 0.42 eV, or 65% of r²SCAN+rVV10's value."}, {"quantity": "reaction energy with its last product in the gas, from the layer and the gas apart", "eV": {"r²SCAN+rVV10": 0.75, "optB88-vdW": 0.74, "rev-vdW-DF2": 1.1}, "agreement": "The slab's 3 methods with dispersion agree on the sign, and span 0.36 eV, or 48% of r²SCAN+rVV10's value."}], "states": [{"state": "the reaction's top", "energy_eV": 1.6, "lengths_Å": {"Mo131–O123": 3.87, "Mo131–C132": 3.03}, "height_of_its_Mo_above_the_undisturbed_layer's_highest_heavy_atom_Å": 1.3, "bonded_neighbours_Å": {"O123": "Mo78 2.00, Mo73 2.01, Mo74 2.09", "Mo131": "C134 1.93, C142 1.95, C138 2.04, C136 2.04, C140 2.24", "C132": "O133 1.13"}, "bader_charges_e": {"O123": -1.07, "Mo131": 1.4, "C132": 1.17}, "work_function_eV": 5.85, "dipole_e_Å": -0.87}, {"state": "the products on the surface", "energy_eV": 0.65, "lengths_Å": {"Mo131–O123": 2.36, "Mo131–C132": 5.49}, "height_of_its_Mo_above_the_undisturbed_layer's_highest_heavy_atom_Å": -0.1, "bonded_neighbours_Å": {"O123": "Mo78 2.05, Mo73 2.07, Mo74 2.16, Mo131 2.36", "Mo131": "C134 1.96, C142 2.04, C138 2.04, C136 2.05, C140 2.06, O123 2.36", "C132": "O133 1.13"}, "bader_charges_e": {"O123": -1.15, "Mo131": 1.49, "C132": 1.22}, "work_function_eV": 6.26, "dipole_e_Å": -1.22}, {"state": "the surface without what leaves", "energy_eV": 0.75, "lengths_Å": {"Mo131–O123": 2.36}, "height_of_its_Mo_above_the_undisturbed_layer's_highest_heavy_atom_Å": -0.1, "bonded_neighbours_Å": {"O123": "Mo78 2.05, Mo73 2.07, Mo74 2.16, Mo131 2.36", "Mo131": "C134 1.96, C142 2.04, C138 2.04, C136 2.05, C140 2.06, O123 2.36"}, "bader_charges_e": {"O123": -1.15, "Mo131": 1.49}, "work_function_eV": 6.27, "dipole_e_Å": -1.23}]}], "rates": {"celsius": [150, 250, 350], "gas_pressure_Pa": 10, "log10_collisions_with_a_site_per_second": [4.2, 4.2, 4.1], "the_whole_molecule": {"vibrations": "estimated", "entropy_of_adsorption_J_per_mol_K_at_250_C_and_1_bar": -162, "desorption": {"log10_prefactor_per_second_at_250_C": 16.4, "arrhenius_activation_energy_eV_at_250_C": {"r²SCAN+rVV10": 0.53, "rev-vdW-DF2": 0.36, "optB88-vdW": 0.64}, "log10_rate_constant_per_second": {"r²SCAN+rVV10": [10.0, 11.3, 12.1], "rev-vdW-DF2": [12.1, 13.0, "at once"], "optB88-vdW": [8.8, 10.2, 11.2], "spread": [3.3, 2.8, null]}}, "log10_share_of_sites_taken_if_it_did_not_react": {"r²SCAN+rVV10": [-5.8, -7.1, -8.0], "rev-vdW-DF2": [-7.9, -8.8, -9.4], "optB88-vdW": [-4.6, -6.1, -7.1], "spread": [3.3, 2.7, 2.3]}}, "reactions": [{"equation": "Mo(CO)₆ → Mo(CO)₅* + CO*"}, {"equation": "[O]* + Mo(CO)₆ → [O]Mo(CO)₅* + CO, where the inhibitor's group is in square brackets", "vibrations": "estimated", "over_its_transition_state_from_the_bound_molecule": {"log10_prefactor_per_second_at_250_C": 12.4, "arrhenius_activation_energy_eV_at_250_C": {"r²SCAN+rVV10": 2.15, "rev-vdW-DF2": 2.18, "optB88-vdW": 2.09}, "log10_rate_constant_per_second": {"r²SCAN+rVV10": [-13.2, -8.3, -5.0], "rev-vdW-DF2": [-13.6, -8.6, -5.2], "optB88-vdW": [-12.5, -7.8, -4.5], "spread": [1.1, 0.8, 0.7]}}, "log10_reverse_rate_constant_per_second": {"r²SCAN+rVV10": [2.3, 4.4, 5.8], "rev-vdW-DF2": [4.2, 5.9, 7.1], "optB88-vdW": [3.6, 5.5, 6.7], "spread": [1.9, 1.5, 1.3]}, "desorption_of_its_by_product": "at once", "log10_chance_that_a_colliding_molecule_reacts_before_it_leaves": {"r²SCAN+rVV10": [-23.2, -19.6, -17.1], "rev-vdW-DF2": [-25.7, -21.6, -18.7], "optB88-vdW": [-21.3, -18.0, -15.7], "spread": [4.4, 3.6, 3.0]}, "log10_rate_per_site_per_second_if_it_were_the_only_reaction": {"r²SCAN+rVV10": [-19.0, -15.4, -12.9], "rev-vdW-DF2": [-21.5, -17.4, -14.6], "optB88-vdW": [-17.1, -13.9, -11.6], "spread": [4.4, 3.5, 3.0]}}]}}, "on_the_layer_with_one_molecule_missing": {"the_layer_alone": {"room_above_the_roomiest_site_Å": 2.5, "work_function_eV": 5.93, "dipole_e_Å": -0.94}, "binding": {"value": {"quantity": "adsorption energy of the whole precursor, which is negative where it binds", "eV": {"r²SCAN+rVV10": -0.84, "optB88-vdW": -0.88, "rev-vdW-DF2": -0.58}, "agreement": "The slab's 3 methods with dispersion agree on the sign, and span 0.30 eV, or 36% of r²SCAN+rVV10's value."}, "held_by": "no bond or hydrogen bond, going by distances", "shortest_distances_Å": {"its O to the face's Mo": 2.78}, "height_of_its_Mo_above_the_undisturbed_layer's_highest_heavy_atom_Å": 1.2, "bader_charge_of_the_bound_molecule_e": 0.01}, "reactions": [{"sort": "scission of its Mo–CO bond", "equation": "Mo(CO)₆ → Mo(CO)₅* + CO*", "outcome": "Its products didn't keep their bonds as DFT relaxed them."}, {"sort": "an attack at a lone pair of the inhibitor's O", "equation": "[O]* + Mo(CO)₆ → [O]Mo(CO)₅* + CO", "outcome": "Its products lie above any top that was found, so it rises to them.", "values": [{"quantity": "reaction energy with all the products on the surface, from the layer and the gas apart", "eV": {"r²SCAN+rVV10": -0.18, "optB88-vdW": 0.08, "rev-vdW-DF2": 0.27}, "agreement": "The slab's 3 methods with dispersion disagree on the sign, and span 0.45 eV, or 250% of r²SCAN+rVV10's value."}, {"quantity": "reaction energy with its last product in the gas, from the layer and the gas apart", "eV": {"r²SCAN+rVV10": 0.46, "optB88-vdW": 0.68, "rev-vdW-DF2": 0.8}, "agreement": "The slab's 3 methods with dispersion agree on the sign, and span 0.34 eV, or 74% of r²SCAN+rVV10's value."}], "states": [{"state": "the products on the surface", "energy_eV": -0.18, "lengths_Å": {"Mo124–O116": 2.38, "Mo124–C125": 3.75}, "height_of_its_Mo_above_the_undisturbed_layer's_highest_heavy_atom_Å": -0.3, "bonded_neighbours_Å": {"O116": "Mo73 2.03, Mo78 2.07, Mo74 2.14, Mo124 2.38", "Mo124": "C135 1.95, C133 2.04, C129 2.05, C131 2.05, C127 2.05, O116 2.38", "C125": "O126 1.26, Mo74 1.97, Mo70 2.19, Mo80 2.25"}, "bader_charges_e": {"O116": -1.17, "Mo124": 1.47, "C125": 0.15}, "work_function_eV": 6.24, "dipole_e_Å": -1.2}, {"state": "the surface without what leaves", "energy_eV": 0.46, "lengths_Å": {"Mo124–O116": 2.22}, "height_of_its_Mo_above_the_undisturbed_layer's_highest_heavy_atom_Å": -0.8, "bonded_neighbours_Å": {"O116": "Mo78 2.04, Mo73 2.04, Mo74 2.16, Mo124 2.22", "Mo124": "C135 1.97, C129 2.03, C127 2.04, C131 2.06, C133 2.15, O116 2.22, Mo74 3.03"}, "bader_charges_e": {"O116": -1.18, "Mo124": 1.51}, "work_function_eV": 5.89, "dipole_e_Å": -0.91}], "positions_Å": {"the products on the surface": "Mo70 3.61 5.93 12.61; Mo73 1.18 8.11 12.60; Mo74 0.89 5.36 12.84; Mo78 -1.41 7.61 12.74; Mo80 3.02 3.21 12.69; O116 0.14 7.03 13.97; Mo124 0.48 7.21 16.32; C125 2.35 4.87 14.06; O126 3.51 4.55 14.44; C127 -1.22 8.30 16.69; O128 -2.10 8.84 17.18; C129 1.75 8.81 16.38; O130 2.55 9.58 16.67; C131 -0.53 5.50 16.86; O132 -0.95 4.61 17.44; C133 2.16 6.09 16.61; O134 3.06 5.52 17.03; C135 0.64 7.39 18.26; O136 0.72 7.50 19.40"}}], "rates": {"celsius": [150, 250, 350], "gas_pressure_Pa": 10, "log10_collisions_with_a_site_per_second": [4.2, 4.2, 4.1], "the_whole_molecule": {"vibrations": "estimated", "entropy_of_adsorption_J_per_mol_K_at_250_C_and_1_bar": -162, "desorption": {"log10_prefactor_per_second_at_250_C": 16.4, "arrhenius_activation_energy_eV_at_250_C": {"r²SCAN+rVV10": 0.72, "rev-vdW-DF2": 0.47, "optB88-vdW": 0.77}, "log10_rate_constant_per_second": {"r²SCAN+rVV10": [7.8, 9.5, 10.6], "rev-vdW-DF2": [10.8, 11.9, 12.6], "optB88-vdW": [7.2, 9.0, 10.2], "spread": [3.6, 2.9, 2.4]}}, "log10_share_of_sites_taken_if_it_did_not_react": {"r²SCAN+rVV10": [-3.6, -5.3, -6.4], "rev-vdW-DF2": [-6.6, -7.7, -8.5], "optB88-vdW": [-3.0, -4.9, -6.1], "spread": [3.6, 2.8, 2.4]}}, "reactions": [{"equation": "[O]* + Mo(CO)₆ → [O]Mo(CO)₅* + CO, where the inhibitor's group is in square brackets", "note": "Its energy rises all the way to its products, with no transition state.", "vibrations": "estimated", "desorption_of_its_by_product": {"log10_prefactor_per_second_at_250_C": 14.9, "arrhenius_activation_energy_eV_at_250_C": {"r²SCAN+rVV10": 0.54, "rev-vdW-DF2": 0.43, "optB88-vdW": 0.5}, "log10_rate_constant_per_second": {"r²SCAN+rVV10": [8.5, 9.8, 10.6], "rev-vdW-DF2": [9.8, 10.8, 11.5], "optB88-vdW": [9.0, 10.1, 10.9], "spread": [1.3, 1.0, 0.9]}}, "log10_chance_that_a_colliding_molecule_reacts_before_it_leaves": {"r²SCAN+rVV10": [-8.3, -7.4, -6.8], "rev-vdW-DF2": [-12.4, -10.7, -9.5], "optB88-vdW": [-10.9, -9.5, -8.5], "spread": [4.1, 3.3, 2.7]}, "log10_rate_per_site_per_second": {"r²SCAN+rVV10": [-4.1, -3.2, -2.6], "rev-vdW-DF2": [-8.2, -6.5, -5.4], "optB88-vdW": [-6.7, -5.3, -4.4], "spread": [4.1, 3.3, 2.8]}}]}}, "run_times": ["annealing of the layer with the learned potential PET-MAD and D3(BJ), 2 runs (123 to 130 atoms): 365 to 418 s each on 16 vCPUs (AMD EPYC, Intel Xeon).", "search for the precursor's poses on the layer with the learned potential PET-MAD and D3(BJ), 2 runs (136 to 143 atoms): 688 to 874 s each on 16 vCPUs (AMD EPYC).", "search for the precursor's reaction in the layer with the learned potential PET-MAD and D3(BJ), 4 runs (136 to 143 atoms): 2,052 to 3,729 s each on 16 vCPUs (AMD EPYC).", "r²SCAN+rVV10 relaxation of a molecule in the DFT code, with the learned potential PET-MAD choosing the steps, 2 runs (2 to 13 atoms): 12 to 93 s each on 8 vCPUs (AMD EPYC).", "r²SCAN+rVV10 single point of a molecule in the DFT code, with a search for lower electronic states, 2 runs (2 to 13 atoms): 19 to 57 s each on 8 vCPUs (AMD EPYC).", "r²SCAN+rVV10 relaxation, with the learned potential PET-MAD choosing the steps, 17 runs (123 to 143 atoms): 71 to 2,913 s each on 16 vCPUs (AMD EPYC, Intel Xeon).", "anneals by molecular dynamics, and relaxations with a learned potential, and not DFT, 8 runs (136 to 143 atoms): 151 to 221 s each on one shared H100.", "r²SCAN+rVV10 single point, with a search for lower electronic states, 15 runs (123 to 143 atoms): 1,291 to 8,344 s each on 16 vCPUs (AMD EPYC, Intel Xeon).", "r²SCAN+rVV10 search for a saddle in the DFT code, with the learned potential PET-MAD choosing the steps, 8 runs (136 to 143 atoms): 1,554 to 7,508 s each on 16 vCPUs (AMD EPYC, Intel Xeon).", "a run of the DFT code that needed more memory, 5 runs (141 to 143 atoms): 1,082 to 3,023 s each on 16 vCPUs (AMD EPYC, Intel Xeon).", "r²SCAN+rVV10 single point, with a search for lower electronic states (143 atoms): 5,450 s on 32 vCPUs (Intel Xeon).", "rev-vdW-DF2 single point, with a search for lower electronic states, 13 runs (123 to 143 atoms): 726 to 4,261 s each on 16 vCPUs (AMD EPYC, Intel Xeon).", "optB88-vdW single point, with a search for lower electronic states, 15 runs (123 to 143 atoms): 645 to 4,209 s each on 16 vCPUs (AMD EPYC, Intel Xeon).", "rev-vdW-DF2 single point of a molecule in the DFT code, with a search for lower electronic states, 2 runs (2 to 13 atoms): 11 to 28 s each on 8 vCPUs (AMD EPYC).", "optB88-vdW single point of a molecule in the DFT code, with a search for lower electronic states, 2 runs (2 to 13 atoms): 10 to 29 s each on 8 vCPUs (AMD EPYC).", "rev-vdW-DF2 single point, with a search for lower electronic states, 3 runs (141 to 143 atoms): 389 to 1,580 s each on 32 vCPUs (AMD EPYC, Intel Xeon).", "optB88-vdW single point, with a search for lower electronic states (143 atoms): 1,450 s on 32 vCPUs (Intel Xeon).", "r²SCAN+rVV10 held relaxation, with the learned potential PET-MAD choosing the steps (136 atoms): 1,523 s on 16 vCPUs (Intel Xeon)."]}